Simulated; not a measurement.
{"formula": "Ga5P3Te2S", "space_group": "Pmm2", "property": "lattice thermal conductivity", "of": {"temperature_K": 300}, "method": {"name": "the phonons' Boltzmann equation with three-phonon, four-phonon and isotope scattering, and wave-like tunnelling between branches, on forces from r²SCAN", "program": "The DFT code, phono3py 4.13 and FourPhonon 1.3, with our own scripts for the force constants", "known_error": "In our test of r²SCAN near 300 K on 44 crystals that are bonded in three dimensions, it lay typically 13% above single crystals' measured values and 50% above polycrystals', and one in ten was off by a factor of 2."}, "notes": ["The conductivity is a mean over directions, for the perfect lattice as it is at 0 K, whether or not that survives to this temperature.", "The force constants were fitted to the forces in 128 randomly displaced supercells, with Born charges found by perturbation theory with r²SCAN.", "The strongest bonds set the cubic forces' share, which says little of a loosely held atom.", "The carriers' medians are weighted by the heat that each mode carries, and that of the free path needn't be the product of the other two. These medians follow whichever modes still carry the heat, so more scattering can raise them.", "Branches are counted from the lowest at each wavevector.", "The phonons' mesh has 825 wavevectors, and a listed mode's share of the heat is that of all its equivalent wavevectors together. The modes nearest Γ also stand for the longer waves that the mesh misses, so their shares, and those of the lowest frequencies, depend on the mesh.", "Tunnelling between branches is in the conductivity, and is left out of the shares of the heat and of the medians.", "The grains' walls are taken to scatter every phonon. The values by axis within one grain include tunnelling.", "The crystal is taken as perfectly ordered, and any mixing of its elements on one kind of site, as in a solid solution, would usually lower the conductivity, and greatly if their masses differ widely.", "An element's sites are numbered in the order in which the structure lists them.", "Wavevectors q are in the reciprocal axes of the conventional cell.", "The values leave out spin–orbit coupling."], "caution": "The crystal's structure or ground state is in some doubt; see the notes after the results.", "structure": {"cell": {"a": 3.966, "b": 11.694, "c": 5.599}, "sites": [["Ga", "1a", 0, 0, 0], ["Ga", "2g", 0, 0.3396, 0.0405], ["Ga", "2h", 0.5, 0.1565, 0.4978], ["P", "1c", 0.5, 0, 0.7597], ["P", "2g", 0, 0.1634, 0.2579], ["Te", "2h", 0.5, 0.3485, 0.7338], ["S", "1b", 0, 0.5, 0.2634]], "relaxed_in": "r²SCAN", "starting_structure": "a calculated one, made by putting other elements into a structure from the Materials Project or the Crystallography Open Database and relaxing it with the learned potential PET-OMat"}, "values": {"conductivity_W_per_m_K": 13, "conductivity_by_axis_W_per_m_K": {"a": 18, "b": 11, "c": 9.1}, "isotopically_pure_conductivity_W_per_m_K": 13, "conductivity_in_100_nm_grains_W_per_m_K": 5.6, "conductivity_by_axis_within_one_100_nm_grain_W_per_m_K": {"a": 8.5, "b": 4.8, "c": 3.6}, "frequency_below_which_heat_is_carried_in_100_nm_grains_cm-1": {"50%": 64, "90%": 131}, "percent_of_heat_by_the_lowest_three_branches_in_100_nm_grains": 49, "lattice_thermal_diffusivity_mm2_per_s": 7.9, "isochoric_heat_capacity_MJ_per_m3_K": 1.59, "heat_carriers": {"median_free_path_nm": 140, "median_speed_km_per_s": 2.2, "median_lifetime_ps": 58, "percent_of_heat_capacity_that_carries_half_the_heat": 1.3}, "frequency_below_which_heat_is_carried_cm-1": {"50%": 48, "90%": 100}, "percent_of_heat_by_frequency_cm-1": {"0 to 20": 9, "20 to 40": 31, "40 to 60": 26, "60 to 80": 18, "80 to 100": 6, "100 to 120": 4, "120 to 140": 2, "over 140": 4}, "percent_of_heat_by_branch": {"1": 24, "2": 23, "3": 22, "4": 7, "5": 7, "6": 3, "7 to 33": 14}, "modes_that_carry_the_most_heat": [{"branch": 3, "at": "q = (0, 0, 1/11)", "equivalent_wavevectors": 2, "frequency_cm-1": 24, "speed_km_per_s": 4.3, "lifetime_ps": 260, "percent_of_heat": 2.7}, {"branch": 3, "at": "q = (1/15, 0, 0)", "equivalent_wavevectors": 2, "frequency_cm-1": 28, "speed_km_per_s": 4.8, "lifetime_ps": 190, "percent_of_heat": 2.5}, {"branch": 1, "at": "q = (1/15, 1/5, 1/11)", "equivalent_wavevectors": 8, "frequency_cm-1": 22, "speed_km_per_s": 2.3, "lifetime_ps": 240, "percent_of_heat": 2.3}, {"branch": 2, "at": "q = (1/15, 0, 1/11)", "equivalent_wavevectors": 4, "frequency_cm-1": 20, "speed_km_per_s": 2.4, "lifetime_ps": 350, "percent_of_heat": 2.0}, {"branch": 3, "at": "q = (1/15, 1/5, 0)", "equivalent_wavevectors": 4, "frequency_cm-1": 35, "speed_km_per_s": 4.2, "lifetime_ps": 89, "percent_of_heat": 1.6}, {"branch": 3, "at": "q = (0, 1/5, 0)", "equivalent_wavevectors": 2, "frequency_cm-1": 31, "speed_km_per_s": 5.2, "lifetime_ps": 90, "percent_of_heat": 1.5}, {"branch": 3, "at": "q = (1/15, 1/5, 1/11)", "equivalent_wavevectors": 8, "frequency_cm-1": 43, "speed_km_per_s": 3.7, "lifetime_ps": 60, "percent_of_heat": 1.5}, {"branch": 3, "at": "q = (1/15, 0, 1/11)", "equivalent_wavevectors": 4, "frequency_cm-1": 39, "speed_km_per_s": 4.6, "lifetime_ps": 68, "percent_of_heat": 1.4}], "heat_capacity_weighted_anharmonic_linewidth_percent_of_frequency": 0.71, "cubic_forces_at_classical_thermal_displacements_percent_of_harmonic": 16, "four_phonon_percent_of_heat_carrying_phonons_scattering": 10, "tunnelling_percent_of_conductivity": 1}, "ground_state": {"method": "r²SCAN", "program": "dft", "energy_above_hull_meV_per_atom": 46, "magnetic_order": "none"}, "notes_on_the_results": {"notes": ["The conductivity would be 13% higher without four-phonon scattering, and 2% lower in the relaxation-time approximation.", "Our own correction for the longest sound waves, which phono3py's mesh samples poorly, gives 11% of the conductivity.", "By the fitted force constants, the lowest optical mode at Γ is 45 cm⁻¹, moving the atoms mostly along a, with 57% of its kinetic energy on Te and 39% on Ga (31% on Ga2); and the lowest mode of the waves that double the cell, at q = (0, 1/2, 0), is 22 cm⁻¹, moving the atoms mostly along a, with 52% of its kinetic energy on Ga (23% on Ga3 and 16% on Ga2), 33% on Te and 15% on P (10% on P2). Under 40 cm⁻¹ the fit can be off by tens of cm⁻¹, and can hide a weak instability. A mode can be low because its atoms are heavy, so these shares needn't show which atom is held most loosely.", "A separate calculation of its harmonic spectrum, by frozen waves, found no imaginary mode at its own wavevectors.", "The remaining notes are on the crystal's structure and ground state.", "Without spin–orbit coupling, a narrow gap in r²SCAN of a compound of Sb, Te, Hg or Tl can be too wide as well as too narrow."]}, "run_times": {"this_property": ["Drawing of randomly displaced supercells: 2 s on 4 vCPUs (Intel Xeon).", "r²SCAN single point, 128 runs: from 8 s (33 atoms, 12 k-points) to 22 s (55 atoms, 2×2×2 k-mesh) on 16 vCPUs (AMD EPYC), summing to 27 min.", "r²SCAN single point, 4 runs (33 atoms, 10 k-points): 18 to 22 s each on 4 vCPUs (AMD EPYC), summing to 78 s.", "r²SCAN DFPT permittivity and Born charges with their ground state (11 atoms, 100 k-points, 650-point k-mesh for the density and further k-points of its own for the field's response): 2.0 min on 16 vCPUs (AMD EPYC).", "phono3py and FourPhonon, phonon Boltzmann transport with three-phonon scattering and randomly sampled four-phonon processes, after a fit of force constants to given forces (11 atoms, 825 three-phonon q-points): 4.2 min on 16 vCPUs (AMD EPYC).", "Together these used 9.0 vCPU-hours."]}}